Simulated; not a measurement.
{"material": "amorphous Ga₀.₇Ti₀.₃O₁.₆₅ on InGaAs₂", "family": "amorphous insulators on silicon, germanium and other cubic channels", "design": {"channel": "InGaAs2", "host": "Ga", "guest": "Ti", "share": 0.3, "nitrogen": 0}, "what": "one periodic stack of amorphous Ga₀.₇Ti₀.₃O₁.₆₅ and InGaAs₂(001), with two interfaces", "formula": "Ga66In24Ti18As40O111", "method": "A stack is periodic, with two abrupt interfaces on InGaAs₂(001), and has no native oxide, interlayer, hydrogen or fixed charge. Both of the channel's faces end in Ga and In. The insulator has just enough extra anions to take the electrons of the faces' cut bonds. The channel is an unstrained, ordered cell of eight atoms, and not a random alloy. The insulator was melted and quenched between the faces by the learned potential PET-MAD, with every mass set to 25 u, under restraints that keep the channel whole, its back bonds free of anions, the anions apart and the film unpolarised. Then r²SCAN relaxed it for up to about eight steps at one k-point, with the channel's inner planes held, and lined up the two sides by the potentials at their atoms. The insulator's edges are medians over 6 cells of the glass alone, which PET-MAD quenched and r²SCAN relaxed. They are from PBE0 with 1/ε∞ of exact exchange, in one snapshot of PET-MAD's zero-point and 300 K vibrations. The channel's edges are HSE06's at r²SCAN's lattice, with the valence edge raised as spin–orbit coupling raises r²SCAN's. The code is our DFT code, but for the channel's lattice and spin–orbit shift and the glass's ε∞, which are VASP's.", "check_against_measurements": {"summary": "This method failed its check, against internal photoemission from one group on 12 channels and photoemission from seven groups on silicon. Between channels, a change in the insulator's conduction edge over the channel's valence edge was 0.68 eV off (root mean square), where 0.5 was allowed and predicting no change gives 0.70. A change of insulator was 0.69 eV off for electrons, against 0.64, and 0.87 for holes, against 0.92. Without silica, both were about twice as far off as predicting no change. Against internal photoemission, the conduction edges of insulators other than silica lay 0.5 eV too low on silicon, on average, and 0.5 eV too high on germanium. Barriers for holes were 0.7 eV too high on average, and Al₂O₃'s and HfO₂'s on silicon 0.9 to 2.3 eV too high. Nine of the alloy channels weren't compared, SiGe among them. The channel's gap, which the barrier for electrons subtracts, is unchecked, as are the density, the permittivity and the bonds.", "properties": {}}, "caveats": ["The potential feels no long-range field, and it sets where the ions near the interface end up, and so the interface's dipole. Melting eight pairs again in r²SCAN moved their mean barriers by up to 0.7 eV, and the standard errors leave that out.", "A stack has a gap if r²SCAN gives it over 0.3 eV at its one k-point. The others are averaged in, and the mean is unsound if they are the majority.", "By our own rule, a cell is partly crystallised if its cations' strongest Bragg peak is over half a perfect crystal's. Glassy ones have 0.15 to 0.4 of it, and some lie between.", "The hybrid's gaps of these glasses can miss those of real films by about 2 eV either way. Silica's is 9.9 eV against a measured 8.9 (Afanas'ev and Stesmans, 2000)."], "this_stack": {"electron_barrier_ev": 1.676, "hole_barrier_ev": 3.028, "r2scan_gap_at_one_k_point_ev": 1.401}, "mean_of_all_stacks": {"electron_barrier_ev": 1.625, "hole_barrier_ev": 3.078, "percent_with_a_gap": 100.0}, "partly_crystallised": false, "strongest_bragg_peak_of_the_cations": 0.294, "mean_atom_of_the_channel_faces": {"bonds_to_insulator_anions": 2.438, "bonds_to_insulator_cations": 0.25, "bonds_along_the_face": 0.0, "share_with_under_four_bonds": 0.0}, "largest_force_left_ev_angstrom": 0.101, "quench_ps": 15.0, "structure_from_learned_potential": {"lattice_angstrom": [[11.782, 0.0, 0.0], [0.0, 11.782, 0.0], [0.0, 0.0, 32.854]], "sites_fractional": [["Ga", 0.0289, 0.0184, 0.441], ["In", 0.2542, 0.2572, 0.4534], ["Ga", 0.0402, 0.5144, 0.4508], ["In", 0.2636, 0.7598, 0.4608], ["Ga", 0.4806, 0.0149, 0.4426], ["In", 0.7191, 0.2208, 0.4504], ["Ga", 0.4799, 0.4985, 0.4341], ["In", 0.7177, 0.7168, 0.4508], ["As", 0.117, 0.3711, 0.4043], ["As", 0.3757, 0.1407, 0.3984], ["As", 0.1232, 0.8633, 0.4042], ["As", 0.3712, 0.6425, 0.3993], ["As", 0.6168, 0.3698, 0.4024], ["As", 0.8827, 0.1286, 0.4048], ["As", 0.6111, 0.876, 0.407], ["As", 0.8912, 0.6256, 0.41], ["Ga", 0.997, 0.2519, 0.3589], ["In", 0.248, 0.9974, 0.359], ["Ga", 0.0004, 0.7507, 0.3599], ["In", 0.2473, 0.4995, 0.3585], ["Ga", 0.5015, 0.2509, 0.3564], ["In", 0.7503, 0.9974, 0.36], ["Ga", 0.5, 0.7531, 0.3579], ["In", 0.756, 0.5017, 0.3605], ["As", 0.1151, 0.125, 0.3138], ["As", 0.385, 0.375, 0.3138], ["As", 0.1151, 0.625, 0.3138], ["As", 0.385, 0.875, 0.3138], ["As", 0.6151, 0.125, 0.3138], ["As", 0.885, 0.375, 0.3138], ["As", 0.6151, 0.625, 0.3138], ["As", 0.885, 0.875, 0.3138], ["Ga", 0.0, 0.0, 0.2689], ["In", 0.25, 0.25, 0.2689], ["Ga", 0.0, 0.5, 0.2689], ["In", 0.25, 0.75, 0.2689], ["Ga", 0.5, 0.0, 0.2689], ["In", 0.75, 0.25, 0.2689], ["Ga", 0.5, 0.5, 0.2689], ["In", 0.75, 0.75, 0.2689], ["As", 0.1151, 0.375, 0.2241], ["As", 0.385, 0.125, 0.2241], ["As", 0.1151, 0.875, 0.2241], ["As", 0.385, 0.625, 0.2241], ["As", 0.6151, 0.375, 0.2241], ["As", 0.885, 0.125, 0.2241], ["As", 0.6151, 0.875, 0.2241], ["As", 0.885, 0.625, 0.2241], ["Ga", 0.0, 0.25, 0.1793], ["In", 0.25, 0.0, 0.1793], ["Ga", 0.0, 0.75, 0.1793], ["In", 0.25, 0.5, 0.1793], ["Ga", 0.5, 0.25, 0.1793], ["In", 0.75, 0.0, 0.1793], ["Ga", 0.5, 0.75, 0.1793], ["In", 0.75, 0.5, 0.1793], ["As", 0.1151, 0.125, 0.1345], ["As", 0.385, 0.375, 0.1345], ["As", 0.1151, 0.625, 0.1345], ["As", 0.385, 0.875, 0.1345], ["As", 0.6151, 0.125, 0.1345], ["As", 0.885, 0.375, 0.1345], ["As", 0.6151, 0.625, 0.1345], ["As", 0.885, 0.875, 0.1345], ["Ga", 0.9993, 0.0004, 0.0897], ["In", 0.2534, 0.2419, 0.0864], ["Ga", 0.002, 0.4972, 0.0907], ["In", 0.2552, 0.7433, 0.0911], ["Ga", 0.499, 0.0011, 0.0869], ["In", 0.7514, 0.25, 0.09], ["Ga", 0.5022, 0.4973, 0.0915], ["In", 0.7503, 0.7537, 0.0868], ["As", 0.1182, 0.3782, 0.0452], ["As", 0.3822, 0.1121, 0.0362], ["As", 0.1175, 0.8668, 0.0482], ["As", 0.3906, 0.6184, 0.0469], ["As", 0.6112, 0.3731, 0.047], ["As", 0.8889, 0.1311, 0.0445], ["As", 0.622, 0.89, 0.0394], ["As", 0.8816, 0.6116, 0.0454], ["Ga", 0.9933, 0.2676, 0.0001], ["In", 0.2649, 0.945, 0.9947], ["Ga", 0.0234, 0.7188, 0.0077], ["In", 0.2589, 0.4955, 0.9999], ["Ga", 0.4957, 0.2622, 0.9968], ["In", 0.7305, 0.0552, 0.9943], ["Ga", 0.5126, 0.7405, 0.0039], ["In", 0.7467, 0.4862, 0.9979], ["O", 0.0532, 0.7918, 0.7433], ["O", 0.387, 0.4123, 0.7065], ["Ga", 0.2935, 0.5139, 0.5], ["O", 0.6153, 0.1798, 0.9677], ["O", 0.3461, 0.6686, 0.8236], ["O", 0.1754, 0.8666, 0.5076], ["Ga", 0.2529, 0.0146, 0.4971], ["O", 0.1388, 0.4673, 0.834], ["Ga", 0.7319, 0.5008, 0.699], ["O", 0.4029, 0.1957, 0.5762], ["O", 0.646, 0.3654, 0.6976], ["Ti", 0.2193, 0.5041, 0.5889], ["Ga", 0.0415, 0.3612, 0.5354], ["O", 0.8495, 0.9929, 0.6544], ["O", 0.7262, 0.3452, 0.7866], ["Ti", 0.8473, 0.4582, 0.7758], ["Ga", 0.8475, 0.9793, 0.599], ["O", 0.864, 0.9607, 0.7478], ["O", 0.3917, 0.8136, 0.9718], ["O", 0.8386, 0.536, 0.8404], ["O", 0.9496, 0.2792, 0.5718], ["O", 0.7672, 0.2935, 0.891], ["Ti", 0.4959, 0.1913, 0.8329], ["O", 0.8091, 0.7469, 0.8827], ["Ti", 0.7414, 0.0573, 0.7878], ["Ga", 0.5993, 0.6433, 0.7521], ["Ga", 0.2579, 0.2213, 0.55], ["Ga", 0.9992, 0.3472, 0.7012], ["Ga", 0.5032, 0.363, 0.6726], ["Ga", 0.3699, 0.7195, 0.9273], ["O", 0.9956, 0.9295, 0.5763], ["Ga", 0.0091, 0.6913, 0.7852], ["Ga", 0.2251, 0.7647, 0.8406], ["O", 0.679, 0.7263, 0.5152], ["O", 0.9984, 0.9316, 0.8151], ["O", 0.1221, 0.96, 0.9575], ["O", 0.37, 0.9322, 0.472], ["Ga", 0.1829, 0.0448, 0.683], ["Ti", 0.9806, 0.9265, 0.9426], ["O", 0.3696, 0.4184, 0.4642], ["Ti", 0.4796, 0.6202, 0.85], ["Ga", 0.8869, 0.8553, 0.8456], ["Ga", 0.4102, 0.1399, 0.7173], ["O", 0.2853, 0.4737, 0.7771], ["O", 0.625, 0.9862, 0.762], ["O", 0.6676, 0.7839, 0.7382], ["Ga", 0.3591, 0.6265, 0.7693], ["O", 0.8626, 0.1397, 0.8162], ["O", 0.1384, 0.6439, 0.9814], ["O", 0.4934, 0.5325, 0.7731], ["O", 0.7923, 0.1117, 0.5783], ["O", 0.5499, 0.0274, 0.5396], ["O", 0.0906, 0.1332, 0.8759], ["O", 0.8664, 0.3415, 0.9778], ["O", 0.594, 0.5928, 0.6924], ["Ga", 0.8892, 0.6659, 0.9224], ["O", 0.6021, 0.2704, 0.5487], ["Ga", 0.7874, 0.5293, 0.6107], ["O", 0.728, 0.8754, 0.5824], ["Ga", 0.5716, 0.5524, 0.9371], ["O", 0.6214, 0.6471, 0.9781], ["Ga", 0.6305, 0.2719, 0.9205], ["O", 0.2362, 0.9207, 0.8509], ["O", 0.1663, 0.5856, 0.4757], ["O", 0.4659, 0.746, 0.7562], ["O", 0.2666, 0.8769, 0.6022], ["O", 0.4046, 0.0015, 0.7461], ["O", 0.6508, 0.1638, 0.8174], ["O", 0.4956, 0.8783, 0.6861], ["O", 0.9656, 0.4677, 0.4997], ["O", 0.2632, 0.8318, 0.78], ["Ga", 0.569, 0.9088, 0.5736], ["O", 0.4255, 0.3244, 0.8149], ["O", 0.1595, 0.0424, 0.7848], ["Ti", 0.1262, 0.4181, 0.7765], ["Ga", 0.5385, 0.6205, 0.6415], ["Ti", 0.8849, 0.0769, 0.6977], ["Ga", 0.4303, 0.1183, 0.6224], ["O", 0.7394, 0.4, 0.5844], ["O", 0.2669, 0.5072, 0.6403], ["O", 0.1101, 0.0838, 0.6326], ["O", 0.1728, 0.2849, 0.592], ["O", 0.4776, 0.2052, 0.6671], ["Ga", 0.427, 0.3898, 0.7627], ["O", 0.2729, 0.6468, 0.7216], ["O", 0.0455, 0.2811, 0.7504], ["O", 0.9951, 0.3663, 0.8955], ["O", 0.9852, 0.909, 0.8876], ["O", 0.1587, 0.0901, 0.4604], ["Ga", 0.3456, 0.7513, 0.5813], ["O", 0.3057, 0.439, 0.5492], ["O", 0.8578, 0.008, 0.9547], ["Ti", 0.8003, 0.2654, 0.8313], ["O", 0.0852, 0.2286, 0.9568], ["Ga", 0.7398, 0.7249, 0.5665], ["O", 0.5202, 0.4536, 0.6262], ["Ga", 0.9939, 0.4833, 0.854], ["O", 0.4876, 0.9698, 0.6155], ["O", 0.74, 0.5597, 0.7532], ["O", 0.3874, 0.3489, 0.9699], ["O", 0.4214, 0.7259, 0.6321], ["O", 0.538, 0.5261, 0.5433], ["O", 0.3302, 0.0445, 0.6566], ["O", 0.859, 0.6237, 0.5729], ["Ga", 0.1605, 0.1824, 0.7621], ["Ti", 0.1152, 0.2579, 0.9046], ["O", 0.7645, 0.1475, 0.7335], ["O", 0.8672, 0.4009, 0.7254], ["O", 0.9944, 0.5352, 0.7771], ["O", 0.9458, 0.7714, 0.9594], ["O", 0.2511, 0.1641, 0.7158], ["O", 0.9731, 0.7276, 0.514], ["O", 0.2379, 0.6481, 0.5714], ["Ti", 0.0236, 0.8689, 0.5214], ["O", 0.2055, 0.2889, 0.7994], ["Ti", 0.046, 0.2453, 0.62], ["Ga", 0.2564, 0.5031, 0.6948], ["Ga", 0.3489, 0.4192, 0.9202], ["O", 0.0866, 0.7075, 0.8313], ["O", 0.3509, 0.1674, 0.5023], ["Ti", 0.5272, 0.6512, 0.5154], ["O", 0.5679, 0.1335, 0.4708], ["O", 0.2031, 0.066, 0.5489], ["O", 0.8635, 0.7407, 0.8009], ["O", 0.2337, 0.7162, 0.9005], ["Ga", 0.2877, 0.3885, 0.8374], ["O", 0.6212, 0.5661, 0.8833], ["O", 0.2373, 0.8849, 0.6873], ["Ti", 0.73, 0.6371, 0.8513], ["O", 0.9217, 0.3604, 0.8181], ["O", 0.8367, 0.5276, 0.6607], ["O", 0.067, 0.4942, 0.5682], ["O", 0.0447, 0.0344, 0.7134], ["Ga", 0.1433, 0.6098, 0.9256], ["O", 0.392, 0.4872, 0.8695], ["O", 0.9399, 0.2037, 0.6732], ["O", 0.0522, 0.3691, 0.6488], ["O", 0.8158, 0.535, 0.9381], ["O", 0.4722, 0.7315, 0.8855], ["O", 0.4859, 0.7818, 0.5548], ["O", 0.3727, 0.6556, 0.5005], ["Ga", 0.8621, 0.385, 0.9243], ["O", 0.5208, 0.2286, 0.8856], ["Ga", 0.0259, 0.947, 0.7609], ["O", 0.8009, 0.2515, 0.5048], ["Ga", 0.6659, 0.2666, 0.7409], ["Ga", 0.3042, 0.978, 0.7979], ["O", 0.2615, 0.3092, 0.888], ["O", 0.4024, 0.0768, 0.8243], ["O", 0.5049, 0.2436, 0.7476], ["O", 0.6623, 0.6378, 0.606], ["Ga", 0.5809, 0.4085, 0.5757], ["O", 0.4153, 0.5716, 0.9444], ["O", 0.5759, 0.6015, 0.4635], ["Ti", 0.5051, 0.1609, 0.5249], ["Ti", 0.5213, 0.8841, 0.7399], ["Ga", 0.0973, 0.9936, 0.8528], ["O", 0.7601, 0.9248, 0.8203], ["O", 0.6149, 0.6711, 0.8164], ["Ti", 0.7871, 0.2512, 0.5575], ["Ga", 0.9772, 0.59, 0.5374], ["O", 0.6235, 0.4085, 0.9495], ["O", 0.0102, 0.5943, 0.898], ["O", 0.9548, 0.9562, 0.4861], ["Ti", 0.3765, 0.8857, 0.6526], ["O", 0.1281, 0.4521, 0.7192], ["Ga", 0.1504, 0.9817, 0.592], ["Ga", 0.7779, 0.8394, 0.7689], ["O", 0.2083, 0.4727, 0.9389], ["O", 0.1616, 0.2959, 0.5098], ["Ga", 0.2085, 0.7894, 0.7301]]}, "structure_after_r2scan": {"lattice_angstrom": [[11.782, 0.0, 0.0], [0.0, 11.782, 0.0], [0.0, 0.0, 32.854]], "sites_fractional": [["Ga", 0.0282, 0.0204, 0.4411], ["In", 0.2543, 0.2579, 0.4533], ["Ga", 0.0393, 0.5165, 0.4502], ["In", 0.2618, 0.761, 0.4601], ["Ga", 0.4811, 0.0149, 0.443], ["In", 0.7184, 0.2212, 0.4506], ["Ga", 0.4802, 0.4991, 0.4347], ["In", 0.7172, 0.7178, 0.4512], ["As", 0.1156, 0.3714, 0.4046], ["As", 0.3765, 0.141, 0.3986], ["As", 0.1212, 0.8645, 0.4044], ["As", 0.3717, 0.6433, 0.3995], ["As", 0.6161, 0.3699, 0.4029], ["As", 0.8826, 0.1314, 0.405], ["As", 0.6111, 0.8757, 0.4074], ["As", 0.8906, 0.6285, 0.4102], ["Ga", 0.9977, 0.2525, 0.3586], ["In", 0.2482, 0.9975, 0.3593], ["Ga", 0.0004, 0.7515, 0.3594], ["In", 0.2472, 0.4997, 0.3589], ["Ga", 0.5018, 0.2512, 0.3565], ["In", 0.7507, 0.9979, 0.3604], ["Ga", 0.5005, 0.7535, 0.3579], ["In", 0.7561, 0.5021, 0.361], ["As", 0.1151, 0.125, 0.3138], ["As", 0.385, 0.375, 0.3138], ["As", 0.1151, 0.625, 0.3138], ["As", 0.385, 0.875, 0.3138], ["As", 0.6151, 0.125, 0.3138], ["As", 0.885, 0.375, 0.3138], ["As", 0.6151, 0.625, 0.3138], ["As", 0.885, 0.875, 0.3138], ["Ga", 0.0, 0.0, 0.2689], ["In", 0.25, 0.25, 0.2689], ["Ga", 0.0, 0.5, 0.2689], ["In", 0.25, 0.75, 0.2689], ["Ga", 0.5, 0.0, 0.2689], ["In", 0.75, 0.25, 0.2689], ["Ga", 0.5, 0.5, 0.2689], ["In", 0.75, 0.75, 0.2689], ["As", 0.1151, 0.375, 0.2241], ["As", 0.385, 0.125, 0.2241], ["As", 0.1151, 0.875, 0.2241], ["As", 0.385, 0.625, 0.2241], ["As", 0.6151, 0.375, 0.2241], ["As", 0.885, 0.125, 0.2241], ["As", 0.6151, 0.875, 0.2241], ["As", 0.885, 0.625, 0.2241], ["Ga", 0.0, 0.25, 0.1793], ["In", 0.25, 0.0, 0.1793], ["Ga", 0.0, 0.75, 0.1793], ["In", 0.25, 0.5, 0.1793], ["Ga", 0.5, 0.25, 0.1793], ["In", 0.75, 0.0, 0.1793], ["Ga", 0.5, 0.75, 0.1793], ["In", 0.75, 0.5, 0.1793], ["As", 0.1151, 0.125, 0.1345], ["As", 0.385, 0.375, 0.1345], ["As", 0.1151, 0.625, 0.1345], ["As", 0.385, 0.875, 0.1345], ["As", 0.6151, 0.125, 0.1345], ["As", 0.885, 0.375, 0.1345], ["As", 0.6151, 0.625, 0.1345], ["As", 0.885, 0.875, 0.1345], ["Ga", 0.9996, 0.0002, 0.0898], ["In", 0.2538, 0.2416, 0.0864], ["Ga", 0.0022, 0.4971, 0.0908], ["In", 0.2544, 0.7444, 0.0911], ["Ga", 0.4991, 0.0009, 0.0868], ["In", 0.7513, 0.2499, 0.09], ["Ga", 0.5021, 0.4976, 0.0914], ["In", 0.7504, 0.7534, 0.0872], ["As", 0.1177, 0.3777, 0.0453], ["As", 0.3823, 0.1122, 0.0361], ["As", 0.1173, 0.8686, 0.0478], ["As", 0.3899, 0.6189, 0.047], ["As", 0.6118, 0.3738, 0.0466], ["As", 0.8892, 0.1299, 0.0445], ["As", 0.6233, 0.8895, 0.0396], ["As", 0.8828, 0.6126, 0.0455], ["Ga", 0.9925, 0.267, 0.0002], ["In", 0.2656, 0.9456, 0.9943], ["Ga", 0.025, 0.7194, 0.008], ["In", 0.2583, 0.4961, 0.0003], ["Ga", 0.4969, 0.2616, 0.9971], ["In", 0.7306, 0.0539, 0.9947], ["Ga", 0.5127, 0.7405, 0.0046], ["In", 0.7494, 0.4867, 0.9984], ["O", 0.057, 0.7924, 0.7437], ["O", 0.3876, 0.4132, 0.706], ["Ga", 0.2924, 0.5166, 0.4995], ["O", 0.6155, 0.1781, 0.9676], ["O", 0.3468, 0.666, 0.8239], ["O", 0.1741, 0.8674, 0.5074], ["Ga", 0.252, 0.0146, 0.4967], ["O", 0.1389, 0.4659, 0.834], ["Ga", 0.7341, 0.5014, 0.6989], ["O", 0.4008, 0.1956, 0.5763], ["O", 0.6473, 0.3662, 0.6976], ["Ti", 0.2168, 0.5149, 0.5888], ["Ga", 0.0427, 0.3645, 0.5353], ["O", 0.8516, 0.9947, 0.6546], ["O", 0.7266, 0.3446, 0.786], ["Ti", 0.8487, 0.4575, 0.7755], ["Ga", 0.8478, 0.9809, 0.5991], ["O", 0.8666, 0.961, 0.7478], ["O", 0.3924, 0.8139, 0.972], ["O", 0.8391, 0.5358, 0.8409], ["O", 0.9502, 0.2824, 0.5716], ["O", 0.7661, 0.2936, 0.8905], ["Ti", 0.4976, 0.1889, 0.833], ["O", 0.8098, 0.7453, 0.8823], ["Ti", 0.744, 0.0571, 0.7874], ["Ga", 0.6001, 0.6414, 0.7519], ["Ga", 0.2563, 0.2192, 0.5501], ["Ga", 0.0011, 0.3476, 0.701], ["Ga", 0.5048, 0.3656, 0.6723], ["Ga", 0.3704, 0.7197, 0.9278], ["O", 0.9955, 0.9318, 0.5766], ["Ga", 0.0113, 0.6902, 0.7849], ["Ga", 0.227, 0.7625, 0.8413], ["O", 0.6772, 0.7301, 0.5151], ["O", 0.999, 0.9336, 0.8154], ["O", 0.1227, 0.9597, 0.9565], ["O", 0.3693, 0.9327, 0.4718], ["Ga", 0.1851, 0.046, 0.6834], ["Ti", 0.9806, 0.9251, 0.943], ["O", 0.3694, 0.4193, 0.4648], ["Ti", 0.48, 0.6192, 0.8512], ["Ga", 0.8881, 0.8534, 0.8453], ["Ga", 0.4105, 0.1375, 0.7152], ["O", 0.2868, 0.471, 0.7776], ["O", 0.6289, 0.9851, 0.7609], ["O", 0.6684, 0.7821, 0.7393], ["Ga", 0.3615, 0.6243, 0.7697], ["O", 0.8632, 0.1406, 0.8155], ["O", 0.1399, 0.6441, 0.9817], ["O", 0.4945, 0.5291, 0.7719], ["O", 0.7919, 0.1147, 0.5798], ["O", 0.55, 0.0288, 0.5399], ["O", 0.0908, 0.132, 0.8761], ["O", 0.8663, 0.3415, 0.9778], ["O", 0.5949, 0.5932, 0.6924], ["Ga", 0.8905, 0.6656, 0.9225], ["O", 0.6002, 0.271, 0.5493], ["Ga", 0.7867, 0.5319, 0.6103], ["O", 0.7287, 0.8775, 0.5826], ["Ga", 0.5699, 0.5496, 0.9388], ["O", 0.6207, 0.646, 0.9788], ["Ga", 0.6307, 0.2701, 0.9207], ["O", 0.2358, 0.9192, 0.8514], ["O", 0.1656, 0.5874, 0.475], ["O", 0.4671, 0.7438, 0.7561], ["O", 0.2701, 0.8833, 0.6035], ["O", 0.4075, 0.0011, 0.746], ["O", 0.6512, 0.1633, 0.8166], ["O", 0.5009, 0.8759, 0.6866], ["O", 0.9659, 0.4689, 0.4993], ["O", 0.2669, 0.8313, 0.7804], ["Ga", 0.5698, 0.9108, 0.5739], ["O", 0.4251, 0.32, 0.8145], ["O", 0.1623, 0.0412, 0.7843], ["Ti", 0.1291, 0.4178, 0.7764], ["Ga", 0.5392, 0.6226, 0.6415], ["Ti", 0.8871, 0.0774, 0.698], ["Ga", 0.4329, 0.1201, 0.6224], ["O", 0.7388, 0.401, 0.5848], ["O", 0.2666, 0.5124, 0.6402], ["O", 0.1148, 0.0854, 0.6332], ["O", 0.1719, 0.2843, 0.5922], ["O", 0.4813, 0.2088, 0.6661], ["Ga", 0.4275, 0.387, 0.7623], ["O", 0.2733, 0.6458, 0.7225], ["O", 0.0472, 0.2821, 0.7504], ["O", 0.9946, 0.3651, 0.8956], ["O", 0.9845, 0.9062, 0.8879], ["O", 0.1583, 0.0918, 0.4603], ["Ga", 0.3465, 0.7572, 0.5817], ["O", 0.303, 0.4486, 0.55], ["O", 0.8584, 0.0066, 0.955], ["Ti", 0.7991, 0.2656, 0.831], ["O", 0.085, 0.2275, 0.957], ["Ga", 0.7384, 0.7269, 0.5663], ["O", 0.5211, 0.4562, 0.6261], ["Ga", 0.9947, 0.4825, 0.8546], ["O", 0.4902, 0.9718, 0.6165], ["O", 0.7409, 0.5587, 0.7533], ["O", 0.389, 0.3481, 0.9698], ["O", 0.422, 0.7289, 0.6326], ["O", 0.5368, 0.5277, 0.5432], ["O", 0.3389, 0.048, 0.6602], ["O", 0.8567, 0.6242, 0.5717], ["Ga", 0.1609, 0.1821, 0.7626], ["Ti", 0.1145, 0.2568, 0.905], ["O", 0.7665, 0.1482, 0.7333], ["O", 0.869, 0.4027, 0.7246], ["O", 0.9962, 0.5341, 0.7772], ["O", 0.946, 0.7705, 0.9596], ["O", 0.2518, 0.1659, 0.7163], ["O", 0.9716, 0.7303, 0.5134], ["O", 0.2342, 0.6591, 0.5721], ["Ti", 0.0231, 0.8712, 0.5214], ["O", 0.204, 0.2878, 0.8004], ["Ti", 0.0461, 0.2471, 0.6199], ["Ga", 0.2576, 0.5042, 0.6945], ["Ga", 0.3478, 0.4178, 0.9206], ["O", 0.0884, 0.7072, 0.8309], ["O", 0.3507, 0.1671, 0.5025], ["Ti", 0.526, 0.6529, 0.5153], ["O", 0.5678, 0.1349, 0.471], ["O", 0.2005, 0.0658, 0.5486], ["O", 0.8668, 0.7412, 0.8002], ["O", 0.2349, 0.7146, 0.9004], ["Ga", 0.2884, 0.3851, 0.8381], ["O", 0.6194, 0.5653, 0.8847], ["O", 0.2404, 0.8867, 0.6879], ["Ti", 0.7283, 0.6341, 0.8527], ["O", 0.9198, 0.3605, 0.8179], ["O", 0.8357, 0.5336, 0.6604], ["O", 0.0658, 0.4981, 0.5679], ["O", 0.0464, 0.0344, 0.7136], ["Ga", 0.1437, 0.6094, 0.9261], ["O", 0.3923, 0.484, 0.8697], ["O", 0.9441, 0.2039, 0.6739], ["O", 0.0486, 0.3724, 0.6481], ["O", 0.8167, 0.5349, 0.9379], ["O", 0.4717, 0.7325, 0.8855], ["O", 0.4862, 0.7846, 0.5552], ["O", 0.3722, 0.6579, 0.5006], ["Ga", 0.8614, 0.3844, 0.9242], ["O", 0.5219, 0.2253, 0.8854], ["Ga", 0.0285, 0.9469, 0.7612], ["O", 0.7988, 0.2518, 0.5054], ["Ga", 0.6655, 0.2656, 0.7404], ["Ga", 0.3047, 0.9768, 0.7989], ["O", 0.2612, 0.3071, 0.8885], ["O", 0.4061, 0.0723, 0.8249], ["O", 0.5051, 0.2418, 0.7467], ["O", 0.662, 0.6404, 0.606], ["Ga", 0.5803, 0.4102, 0.5755], ["O", 0.4141, 0.5717, 0.9447], ["O", 0.5768, 0.6024, 0.4638], ["Ti", 0.5046, 0.1621, 0.5248], ["Ti", 0.5222, 0.8835, 0.7406], ["Ga", 0.0963, 0.9905, 0.8547], ["O", 0.762, 0.9246, 0.8198], ["O", 0.6137, 0.6666, 0.8173], ["Ti", 0.7877, 0.2537, 0.5581], ["Ga", 0.9753, 0.5922, 0.5364], ["O", 0.6237, 0.4062, 0.9495], ["O", 0.0113, 0.5941, 0.898], ["O", 0.9543, 0.9587, 0.4863], ["Ti", 0.3808, 0.8873, 0.6538], ["O", 0.1299, 0.4516, 0.719], ["Ga", 0.1502, 0.9828, 0.5923], ["Ga", 0.78, 0.8393, 0.7687], ["O", 0.2075, 0.4717, 0.939], ["O", 0.1633, 0.2983, 0.5106], ["Ga", 0.212, 0.79, 0.7305]]}, "definitions": "The barrier for holes is the channel's valence edge less the insulator's, and that for electrons is the insulator's conduction edge less the channel's. By our own rule, the glass's valence edge passes over one filled level for every 20 anions, which in oxides usually puts it 0.2 to 0.7 eV under the highest, and with nitrogen can put it further. Its conduction edge passes over up to as many empty levels that are spread over fewer than ten atoms.", "run_times": ["r²SCAN and HSE06 on the channel's crystal in our DFT code (8 atoms): 279 s on 16 vCPUs (AMD EPYC).", "melt, quench and vibrations of the glass with PET-MAD, 6 runs (114 atoms): 1,312 to 3,942 s each on 4 vCPUs (AMD EPYC, Intel Xeon).", "r²SCAN relaxation of the glass in our DFT code, 6 runs (114 atoms): 257 to 960 s each on 16 vCPUs (AMD EPYC, Intel Xeon).", "levels of the glass in our DFT code, once with HSE06 and twice with dielectric-dependent PBE0, 6 runs (114 atoms): 387 to 901 s each on 16 vCPUs (AMD EPYC, Intel Xeon).", "melt and quench of the insulator on the channel with PET-MAD, 10 runs (259 atoms): 632 to 3,123 s each on 16 vCPUs (AMD EPYC, Intel Xeon).", "r²SCAN relaxation of the stack in our DFT code, 10 runs (259 atoms): 286 to 473 s each on 16 vCPUs (AMD EPYC, Intel Xeon)."]}